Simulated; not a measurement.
{"material": "amorphous ZrO₂", "defect": "C in place of O", "method": "These results are calculated by density functional theory, in the hybrid HSE06 unless a key names another functional. The film is modelled by 6 periodic cells, with no surface, which were chosen from 12 for a low energy and a wide gap. First the learned potential PET-MAD-S 1.6 quenched them from the melt at about 70 K/ps, with springs to keep hot anions from pairing. r²SCAN then aged each by keeping whichever of over 100 local disturbances lowered it, and r²SCAN+rVV10 relaxed it to zero stress. Plain r²SCAN then relaxed its atoms once more. Each site is a random O atom of a cell. The film only relaxes about the defect, and isn't melted or annealed with it, so an impurity that was there during growth may be bonded otherwise. Our plane-wave PAW DFT code relaxed each charge at fixed volume and spin, first in r²SCAN (500 eV) from distorted starts and from the neighbouring charges' structures, and then in HSE06 (450 eV) from the best of those, at Γ. Spin–orbit coupling and zero-point motion are left out. Charged cells have Kumagai and Oba's correction, and vertical levels that of Gake et al., both in our own code, with the film's dielectric constants from perturbation theory in r²SCAN, at Γ in one to three of its cells.", "known_error": "In our tests, mostly on vacancies, H and main-group guests in oxides and nitrides, a site's thermodynamic level in HSE06 moved by 0.05 eV in VASP at the same structures (root mean square), by 0.2 in a cell four times as large, and by 0.2 with 60% more starts, which moved a mean of six sites by 0.1. Most hardly moved, and a few by 1 eV or more. Those starts moved HSE06's vertical levels by 0.4 eV, and formation energies in both HSE06 and r²SCAN by 0.2, apart from two sites in Si₃N₄. Where we compared them, HSE06's gaps of such cells lay from about 1.5 eV under measured ones (SiO₂ and AlN) to about 1 over (Nb₂O₅), so whether a level near an edge is in a real film's gap isn't settled.", "check_against_measurements": "In HSE06, eleven vertical levels in amorphous oxides were 0.9 eV from measured absorption, photoemission and detrapping energies (root mean square), which misses our bar of 0.6, though an absorption also has the attraction that these leave out. The error in a change was 1.2 eV, against 2.1 for predicting none. HSE06's thermodynamic levels in two silicate glasses failed against redox potentials in melts: under 80% of pairs were in order, and changes were worse than predicting none. A melt compensates each charge and these cells don't, and the errors follow the defect's charge, by about 1 eV for each unit.", "definitions": "A level is the Fermi level at which two relaxed charges are equal in energy, whatever barrier lies between them. A vertical level keeps the atoms of its first charge, and has no attraction between electron and hole. Each method's edges are its own highest filled and lowest empty levels of the same cell with nothing added. They can be tail states, and they and the film's own traps can lie on the miscoordinated atoms that a fast quench leaves. U is the level at which a charge gains an electron less that at which it loses one. It is given only at sites where every carrier is on or beside the defect, so its mean needn't be the difference of the mean levels. A carrier counts as spread if under about half of it lies in a sphere of 15 atoms' volume. So small a cell can't hold a shallow, hydrogen-like state. A state with no unpaired electron is spin-restricted. Each method has its own state of each charge, which is the lowest that it found, except that one with a spread carrier has to be 0.7 eV lower to count, and one with a carrier trapped elsewhere 0.5 eV. Charges that weren't tried can be lower, as the film itself can trap further carriers. A bond is any contact within 0.45 Å of the covalent radii's sum that no third atom bridges at over 80°. Formation energies have the Fermi level at the method's own valence edge, and exchange atoms with graphite and O₂ molecules. They leave out what the glass itself gained, where undoing the defect shows a gain. An atom's spin or share is that in its Voronoi cell.", "charges_tried": ["+2", "+1", "0", "−1", "−2"], "site": "2 of 6", "place_angstrom": [3.55, 7.81, 4.91], "bonds_of_the_O_that_was_there_in_r2scan": "Zr at 2.08, Zr at 2.10, Zr at 2.10 Å", "the_host_cells_atoms_by_number_of_bonds_in_r2scan": {"O": {"2": 3, "3": 43, "4": 26}, "Zr": {"5": 1, "6": 15, "7": 16, "8": 4}}, "structure_before_relaxing_made_from_the_r2scan_host": {"lattice_angstrom": [[10.861, 0.151, -0.11], [0.15, 10.76, 0.045], [-0.113, 0.045, 11.464]], "positions_angstrom": {"O1": [0.73, 4.31, 7.29], "O2": [6.19, 6.11, 2.67], "O3": [8.78, 1.59, 7.95], "O4": [4.35, 8.71, 2.46], "O5": [4.2, 3.57, 3.59], "O6": [9.13, 3.8, 9.23], "O7": [7.6, 9.47, 9.8], "O8": [1.07, 7.69, 3.89], "O9": [5.86, 8.81, 6.15], "O10": [7.68, 1.45, 10.52], "O11": [7.83, 4.8, 4.19], "O12": [6.76, 4.52, 10.33], "O13": [4.13, 9.44, 11.27], "O14": [4.54, 1.29, 11.32], "O15": [1.92, 7.58, 10.97], "O16": [0.41, 2.26, 9.18], "O17": [2.06, 2.89, 0.31], "O18": [6.11, 3.83, 1.19], "O19": [1.89, 5.22, 5.14], "O20": [6.24, 3.5, 5.52], "O21": [0.19, 0.56, 0.43], "O22": [4.6, 7.07, 7.99], "O23": [7.41, 7.14, 4.8], "O24": [0.77, 10.2, 3.79], "O25": [3.66, 10.44, 4.67], "O26": [0.07, 10.2, 6.84], "O27": [3.08, 10.4, 7.68], "O28": [3.69, 4.33, 6.91], "O29": [3.76, 1.9, 5.94], "O30": [10.2, -0.07, 9.42], "O31": [2.92, 2.02, 8.66], "O32": [1.68, 2.32, 4.25], "O33": [6.6, 6.89, 9.81], "O34": [0.8, 1.76, 6.66], "O35": [5.22, 6.02, 5.3], "O36": [10.17, 5.62, 4.28], "O37": [10.24, 1.79, 2.98], "O38": [8.07, 9.63, 7.39], "O39": [2.84, 6.3, 2.16], "O40": [9.06, 10.29, 1.9], "O41": [8.75, 6.04, 10.92], "O42": [6.71, 9.46, 3.83], "O43": [2.85, 5.44, 9.22], "O44": [2.15, 10.86, 10.16], "O45": [7.63, 2.49, 3.04], "O46": [9.8, 7.99, 6.16], "O47": [0.65, 5.04, 10.47], "O48": [8.58, 4.92, 1.79], "O49": [0.96, 8.74, 9.03], "O50": [7.55, 6.92, 7.42], "O51": [1.6, 6.89, 7.17], "O52": [6.26, 4.65, 7.89], "O53": [5.37, 1.07, 2.92], "O54": [9.03, 4.99, 6.86], "O55": [10.57, 6.73, 1.85], "O56": [10.1, 6.87, 8.51], "O57": [10.09, 3.06, 0.39], "O58": [6.09, 0.96, 6.67], "O59": [9.24, 8.35, 3.64], "O60": [0.41, 4.04, 2.4], "O61": [6.71, 10.44, 1.16], "O62": [7.72, 7.58, 1.28], "O63": [10.16, 8.82, 0.2], "O64": [8.83, 10.87, 4.72], "O65": [4.8, 6.33, 11.43], "O66": [9.67, 2.81, 5.3], "O67": [4.3, 3.73, 10.22], "O68": [1.77, 8.99, 1.58], "O69": [2.76, 0.76, 2.15], "O70": [5.67, 1.89, 8.96], "O71": [5.43, 10.08, 8.53], "Zr72": [6.92, 5.76, 0.53], "Zr73": [5.48, 7.71, 4.08], "Zr74": [2.1, 3.29, 6.04], "Zr75": [3.45, 6.35, 6.39], "Zr76": [9.7, 1.86, 10.3], "Zr77": [2.2, 3.52, 9.95], "Zr78": [5.98, 2.73, 10.94], "Zr79": [10.01, 8.99, 7.95], "Zr80": [4.66, 10.47, 6.44], "Zr81": [8.51, 6.56, 3.11], "Zr82": [-0.11, 6.03, 6.3], "Zr83": [7.44, 0.43, 2.96], "Zr84": [0.94, 1.93, 1.68], "Zr85": [8.24, 5.58, 8.99], "Zr86": [4.92, 5.52, 9.45], "Zr87": [8.14, 9.26, 0.3], "Zr88": [8.09, 9.03, 5.37], "Zr89": [9.41, 3.56, 3.41], "Zr90": [4.7, 10.61, 1.38], "Zr91": [6.38, 8.25, 8.31], "Zr92": [7.22, 0.53, 8.55], "Zr93": [1.25, 6.65, 9.27], "Zr94": [5.25, 2.88, 7.09], "Zr95": [7.05, 5.39, 6.02], "Zr96": [2.51, 9.1, 3.61], "Zr97": [10.63, 8.91, 2.32], "Zr98": [10.33, 5.08, 0.46], "Zr99": [10.6, 0.93, 4.9], "Zr100": [3.9, 0.38, 9.58], "Zr101": [9.94, 3.18, 7.4], "Zr102": [0.9, 9.53, 11.03], "Zr103": [3.56, 7.54, 0.77], "Zr104": [1.12, 0.43, 8.23], "Zr105": [6.09, 3.96, 3.24], "Zr106": [1.28, 5.77, 3.23], "Zr107": [3.61, 1.68, 3.81], "C108": [3.55, 7.81, 4.91]}}, "gap_in_hse06_ev": 5.35, "gap_in_r2scan_ev": 4.2, "levels": [{"charges": "+2/+1", "above_valence_edge_in_hse06_ev": 3.23, "below_conduction_edge_in_hse06_ev": 2.12, "above_valence_edge_in_r2scan_ev": 2.31}, {"charges": "+1/0", "above_valence_edge_in_hse06_ev": 3.39, "below_conduction_edge_in_hse06_ev": 1.96, "above_valence_edge_in_r2scan_ev": 2.64}, {"charges": "0/−1", "above_valence_edge_in_hse06_ev": 3.64, "below_conduction_edge_in_hse06_ev": 1.7, "above_valence_edge_in_r2scan_ev": 2.7, "notes_on_hse06": ["Here neither charge is the lowest anywhere in the gap."]}, {"charges": "−1/−2", "above_valence_edge_in_hse06_ev": 2.78, "below_conduction_edge_in_hse06_ev": 2.56, "above_valence_edge_in_r2scan_ev": 2.1}, {"charges": "0/−2", "above_valence_edge_in_hse06_ev": 3.21, "below_conduction_edge_in_hse06_ev": 2.13, "above_valence_edge_in_r2scan_ev": 2.4}, {"charges": "+1/−2", "above_valence_edge_in_hse06_ev": 3.27, "below_conduction_edge_in_hse06_ev": 2.08, "above_valence_edge_in_r2scan_ev": 2.48}], "vertical_levels": [{"from_charge": "+1", "to_charge": "+2", "above_valence_edge_in_hse06_ev": 1.72, "below_conduction_edge_in_hse06_ev": 3.63}, {"from_charge": "+1", "to_charge": "0", "above_valence_edge_in_hse06_ev": 4.64, "below_conduction_edge_in_hse06_ev": 0.71}, {"from_charge": "0", "to_charge": "+1", "above_valence_edge_in_hse06_ev": 1.44, "below_conduction_edge_in_hse06_ev": 3.91}, {"from_charge": "0", "to_charge": "−1", "above_valence_edge_in_hse06_ev": 5.47, "below_conduction_edge_in_hse06_ev": -0.12, "notes_on_hse06": ["Here it lies within the conduction band."]}, {"from_charge": "−1", "to_charge": "0", "above_valence_edge_in_hse06_ev": 1.74, "below_conduction_edge_in_hse06_ev": 3.61}, {"from_charge": "−1", "to_charge": "−2", "above_valence_edge_in_hse06_ev": 4.11, "below_conduction_edge_in_hse06_ev": 1.24}, {"from_charge": "−2", "to_charge": "−1", "above_valence_edge_in_hse06_ev": 1.69, "below_conduction_edge_in_hse06_ev": 3.66}], "u_by_charge_in_hse06_ev": {"+1": 0.16, "0": 0.25, "−1": -0.86}, "states_in_hse06": [{"charge": "+2", "unpaired_electrons": 0, "carriers": "on or beside the defect", "lowest_of_the_charges_tried_at_fermi_levels": "below 3.23 eV", "formation_energy_in_r2scan_ev": 3.32, "correction_included_in_hse06_ev": 0.24, "bonds_of_the_added_C": "O at 1.44, O at 1.47, Zr at 2.30, Zr at 2.63 Å", "new_bonds_between_anions": ["O9–C108 at 1.44 Å", "O35–C108 at 1.47 Å"], "other_minima": [{"uncorrected_energy_over_this_in_hse06_ev": 0.16, "unpaired_electrons": 0}, {"uncorrected_energy_over_this_in_hse06_ev": 0.66, "unpaired_electrons": 2}], "unpaired_electrons_tried_in_either_method": [0, 2], "starts": {"HSE06": 3, "r²SCAN": 14}, "largest_force_ev_per_angstrom": 0.029, "relaxed_positions_of_atoms_that_moved_over_0.15_angstrom": {"O5": [4.26, 3.51, 3.46], "O7": [7.89, 9.4, 9.66], "O8": [1.13, 7.61, 4.09], "O9": [5.19, 8.63, 5.97], "O20": [6.09, 3.72, 5.46], "O22": [4.6, 7.12, 8.16], "O26": [-0.2, 10.18, 6.94], "O33": [6.62, 6.98, 9.92], "O35": [4.88, 6.45, 5.35], "O38": [7.81, 9.6, 7.24], "O39": [2.96, 6.64, 2.46], "O42": [6.85, 9.5, 3.93], "O43": [2.82, 5.54, 9.02], "O46": [9.75, 7.91, 6.35], "O49": [0.79, 8.74, 9.08], "O51": [1.43, 6.91, 7.26], "O56": [9.95, 6.93, 8.75], "O59": [9.39, 8.27, 3.69], "O69": [2.82, 0.9, 2.04], "Zr73": [5.68, 7.79, 3.8], "Zr75": [3.25, 6.22, 6.83], "Zr79": [9.74, 8.99, 8.2], "Zr80": [4.51, 10.57, 6.43], "Zr88": [8.39, 9.07, 5.32], "Zr96": [2.6, 8.88, 3.65], "Zr104": [0.96, 0.34, 8.21], "C108": [4.2, 7.75, 5.4]}}, {"charge": "+1", "unpaired_electrons": 1, "carriers": "on or beside the defect", "lowest_of_the_charges_tried_at_fermi_levels": "above 3.23 eV and below 3.27 eV", "formation_energy_in_r2scan_ev": 5.63, "correction_included_in_hse06_ev": 0.07, "bonds_of_the_added_C": "O at 1.38, Zr at 2.25, Zr at 2.27, Zr at 2.48 Å", "new_bonds_between_anions": ["O8–C108 at 1.38 Å"], "atoms_with_most_spin": [{"atom": "C108", "spin": 0.64}, {"atom": "O8", "spin": 0.15, "from_the_added_atom_angstrom": 1.4, "bonds": "C at 1.38, Zr at 2.11, Zr at 2.23 Å"}], "unpaired_electrons_tried_in_either_method": [1, 3], "starts": {"HSE06": 1, "r²SCAN": 17}, "largest_force_ev_per_angstrom": 0.019, "relaxed_positions_of_atoms_that_moved_over_0.15_angstrom": {"O8": [1.77, 7.63, 4.23], "O24": [0.68, 10.09, 3.83], "O25": [3.83, 10.5, 4.62], "O35": [5.17, 6.17, 5.39], "O39": [2.77, 6.2, 2.04], "O55": [10.7, 6.8, 1.98], "O69": [2.77, 0.64, 2.23], "Zr75": [3.43, 6.27, 6.54], "Zr96": [2.57, 9.42, 3.46], "C108": [3.04, 7.64, 4.76]}}, {"charge": "0", "unpaired_electrons": 0, "carriers": "on or beside the defect", "formation_energy_in_r2scan_ev": 8.27, "bonds_of_the_added_C": "O at 1.49, Zr at 2.25, Zr at 2.25, Zr at 2.28, Zr at 2.31 Å", "new_bonds_between_anions": ["O9–C108 at 1.49 Å"], "other_minima": [{"uncorrected_energy_over_this_in_hse06_ev": 0.11, "unpaired_electrons": 0}, {"uncorrected_energy_over_this_in_hse06_ev": 0.78, "unpaired_electrons": 2}], "unpaired_electrons_tried_in_either_method": [0, 2], "starts": {"HSE06": 3, "r²SCAN": 21}, "largest_force_ev_per_angstrom": 0.05, "relaxed_positions_of_atoms_that_moved_over_0.15_angstrom": {"O2": [6.34, 6.09, 2.65], "O5": [4.42, 3.68, 3.38], "O7": [8.09, 9.37, 9.64], "O8": [1.23, 7.57, 3.98], "O9": [5.29, 8.65, 6.11], "O13": [3.98, 9.4, 11.42], "O18": [6.26, 3.79, 1.14], "O19": [1.98, 5.37, 5.28], "O24": [0.68, 10.03, 3.9], "O25": [3.1, 10.86, 4.56], "O26": [-0.14, 10.24, 6.95], "O29": [3.8, 2.02, 5.79], "O31": [2.91, 2.12, 8.53], "O32": [1.88, 2.95, 4.17], "O34": [0.87, 1.71, 6.54], "O37": [10.51, 1.8, 3.07], "O38": [7.82, 9.59, 7.24], "O42": [6.75, 9.44, 3.99], "O45": [7.76, 2.39, 3.02], "O46": [9.84, 7.98, 6.35], "O56": [10.0, 6.94, 8.7], "O58": [5.88, 0.85, 6.71], "O59": [9.39, 8.26, 3.7], "O69": [2.78, 1.03, 1.98], "O71": [5.54, 10.02, 8.93], "Zr79": [9.78, 9.02, 8.25], "Zr80": [4.31, 10.57, 6.14], "Zr84": [0.92, 1.99, 1.52], "Zr88": [8.35, 8.98, 5.34], "Zr96": [2.59, 9.05, 3.8], "Zr100": [3.91, 0.53, 9.46], "Zr105": [6.31, 3.94, 3.17], "Zr106": [1.35, 5.64, 3.29], "Zr107": [3.57, 1.95, 3.64], "C108": [3.97, 8.41, 5.45]}}, {"charge": "−1", "unpaired_electrons": 1, "carriers": "on or beside the defect", "formation_energy_in_r2scan_ev": 10.97, "correction_included_in_hse06_ev": 0.08, "bonds_of_the_added_C": "Zr at 2.14, Zr at 2.15, Zr at 2.20, Zr at 2.93 Å", "atoms_with_most_spin": [{"atom": "C108", "spin": 0.68}], "unpaired_electrons_tried_in_either_method": [1], "starts": {"HSE06": 1, "r²SCAN": 14}, "largest_force_ev_per_angstrom": 0.008, "relaxed_positions_of_atoms_that_moved_over_0.15_angstrom": {"O5": [4.34, 3.62, 3.53], "O25": [3.77, 10.59, 4.59], "O32": [1.82, 2.56, 4.17], "Zr96": [2.55, 9.28, 3.58], "C108": [3.51, 8.05, 5.07]}}, {"charge": "−2", "unpaired_electrons": 0, "lowest_of_the_charges_tried_at_fermi_levels": "above 3.27 eV", "formation_energy_in_r2scan_ev": 13.07, "correction_included_in_hse06_ev": 0.29, "bonds_of_the_added_C": "Zr at 2.10, Zr at 2.10, Zr at 2.12, Zr at 2.35 Å", "unpaired_electrons_tried_in_either_method": [0], "starts": {"HSE06": 1, "r²SCAN": 10}, "largest_force_ev_per_angstrom": 0.006, "relaxed_positions_of_atoms_that_moved_over_0.15_angstrom": {"O2": [6.31, 6.0, 2.6], "O5": [4.36, 3.67, 3.46], "O9": [6.09, 8.77, 6.22], "O19": [1.91, 5.36, 5.22], "O25": [3.46, 10.75, 4.64], "O29": [3.74, 2.08, 5.86], "O32": [1.82, 2.73, 4.18], "O37": [10.41, 1.83, 3.03], "O58": [5.95, 0.85, 6.64], "O69": [2.75, 0.92, 2.09], "Zr73": [5.43, 7.76, 4.23], "Zr75": [3.44, 6.52, 6.43], "Zr80": [4.51, 10.18, 6.31], "Zr105": [6.24, 3.92, 3.17], "Zr107": [3.61, 1.87, 3.76], "C108": [3.67, 8.24, 5.26]}}]}